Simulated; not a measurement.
{"formula": "CaCu3O4", "space_group": "Cmmm", "property": "band gap", "method": {"name": "HSE06, without phonons or spin–orbit coupling", "program": "dft", "known_error": "In our tests on nine magnetic oxides of copper, HSE06's gap was always wider than the measured one, by 1.4 eV on average."}, "notes": ["Whether the gap is direct is judged in the zone of the magnetic cell, which is twice as large as the crystal's primitive cell and folds its bands.", "Excitations within a partly filled d shell can absorb light far below this gap.", "The remaining notes are on the crystal's structure and ground state.", "r²SCAN can choose the wrong magnetic order, or give one to a crystal that really has none."], "caution": "The crystal's structure or ground state is in some doubt; see the notes after the results.", "values": {"band_gap_eV": 2.89, "gap_type": "indirect", "least_direct_gap_eV": 3.36, "sizes_of_the_largest_moments_within_atomic_spheres_μB": {"Cu": 0.69}}, "structure": {"cell": {"a": 5.421, "b": 10.829, "c": 3.271}, "sites": [["Ca", "2a", 0, 0, 0], ["Cu", "2c", 0.5, 0, 0.5], ["Cu", "4j", 0, 0.2505, 0.5], ["O", "8q", 0.2468, 0.1237, 0.5]], "relaxed_in": "r²SCAN", "starting_structure": "a calculated one from the Alexandria database"}, "ground_state": {"method": "r²SCAN", "program": "dft", "energy_above_hull_meV_per_atom": 67, "band_gap_eV": 0.65, "magnetic_order": "antiferromagnetic"}, "notes_on_the_results": {"notes": ["The remaining notes are on the crystal's structure and ground state.", "The crystal lies 67 meV per atom above another structure of this formula, one from the Materials Project in space group Pm-3n."]}, "run_times": {"this_property": ["HSE06 single point with band energies (16 atoms, 48 k-points, bands at 7 k-points, spin-polarised): 55 s on 16 vCPUs (AMD EPYC)."]}}